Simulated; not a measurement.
{"material": "Pb(111) on YVO₄(100) (zircon structure)", "family": "metal films on oxides and halides", "design": {"metal": "Pb(111)", "substrate": "YVO4(100)"}, "interface": "Pb(111) on YVO₄(100) (zircon structure)", "metal_structure": "fcc", "model": "A clean film on a clean face, at 0 K. It is strained to a common cell with at least six of its atoms to a layer, and never to a smaller one or a multiple of that, even where the two lattices match, so it usually meets the face at many different sites. The work of adhesion is the work to part them, or twice the metal's surface energy if that is less. The contact angle follows from it by the Young–Dupré equation.", "method": "r²SCAN+rVV10 with PAW at 450 eV, in the DFT code. The learned potential PET-MAD searched for the face's reconstruction and the film's placing, and DFT relaxed the lowest that it found, with the ceramic's lower half held and the film's outer layers rigid. There is no dipole correction. Each material's crystal and surface energy, and an insulator's band edges, were calculated once beforehand, and aren't among this design's timed runs.", "check_against_measurements": {"summary": "The work of adhesion was compared with published wetting, mostly read at second hand (Harding 1970, Ogino 1973, Li 1992, Gladkikh 2015, and others). Nearly all is of liquid drops, whose works were divided by 0.78, the median ratio of the liquids' measured tensions to the calculated surface energies. On 46 pairs, changes were 0.73 J/m² off, against 0.84 for predicting none, but changes of substrate alone were no better than predicting none, and Fe, Co and Ni on silica came out about 1 J/m² too low. So the least change is supported only for a change of metal. A single contact angle, fitted to all pairs, does better, at 0.60. Pairs that reacted in the laboratory were left out, though some are allowed here, such as Ti on MgO. The angle was not scored, and the height and the barrier are unchecked. Three pairs that were found later, on Y₂O₃ and BaTiO₃, were missed by 0.4 to 0.6 J/m², and leave those figures nearly as they are. Only 16 of the listed crystals were compared, so the rest are unchecked, as are films of Sb, Bi and compounds.", "properties": {"work of adhesion": {"bar": "missed, with an error in a change of 0.73 J/m² where at most 0.45 was allowed, and 73% of signs right where 80% were needed", "least_change_taken_as_resolved": "0.8 J/m²"}}, "failed": {"a work of adhesion's change between two substrates": "an error in a change of 0.68 J/m², against a bar of 0.45 and 0.60 for predicting no change"}}, "warnings": ["A barrier below about 1 eV may be no barrier at all, since r²SCAN's Fermi level stops near its own conduction edge, which lies up to 0.8 eV below HSE06's.", "There is no Hubbard U, and no spin unless the metal is a magnet, so electrons that pass to the oxide's cations are poorly described."], "work_of_adhesion_J_per_m2": 0.42, "work_to_part_J_per_m2": 0.42, "work_to_part_before_sides_relax_J_per_m2": 0.45, "work_to_part_by_PET_MAD_J_per_m2": 0.29, "given_back_as_sides_relax_J_per_m2": {"film": 0.01, "ceramic": 0.02}, "contact_angle_degrees": 95, "metal_surface_energy_J_per_m2": 0.47, "ceramic_surface_energy_mean_of_both_faces_J_per_m2": 0.79, "first_layer_above_highest_ceramic_atom_angstrom": 2.57, "first_layer_to_nearest_ceramic_atom": {"Pb–O": {"least_angstrom": 2.63, "mean_angstrom": 3.29, "film_atoms": 13, "film_atoms_near_the_least": 4, "near_means_within_angstrom": 0.35}, "Pb–Y": {"least_angstrom": 4.17, "mean_angstrom": 4.34, "film_atoms": 13, "film_atoms_near_the_least": 12, "near_means_within_angstrom": 0.35}, "Pb–V": {"least_angstrom": 4.03, "mean_angstrom": 4.23, "film_atoms": 13, "film_atoms_near_the_least": 10, "near_means_within_angstrom": 0.35}}, "in_the_top_angstrom_of_a_cell_of_the_bare_face": "2 O", "area_angstrom2": 133.7, "film_principal_strains": [0.025, -0.056], "angle_as_laid_between_film_shortest_in_plane_bond_and_face_shortest_repeat_degrees": 9.2, "k_mesh": [3, 2, 1], "electron_barrier_with_HSE06_edges_eV": 0.27, "ceramic_HSE06_gap_on_its_mesh_eV": 4.5, "barrier_range_over_the_middle_atoms_eV": 0.14, "barrier_definition": "The bulk's HSE06 conduction edge, lined up on the electrostatic potential at the slab's middle atoms, less the slab's r²SCAN+rVV10 Fermi level. The range is the span of those atoms' line-ups. That span is between single sites of a thin, relaxed slab, and isn't the mean's error. In 173 test designs the innermost atoms alone moved the mean by at most about 0.25 eV.", "bulk_HSE06_and_r2SCAN_edges_seconds_on_16_CPUs": 278, "crystals": ["YVO₄ is indexed in I41/amd, with a = 7.105 Å, c = 6.272 Å, as DFT relaxed it. It started from the Crystallography Open Database's entry 9009764, which PET-MAD relaxed first."], "structure_relaxed_by_PET_MAD": {"cell_angstrom": [[6.272, 7.105, 0.0], [-12.544, 7.105, 0.0], [0.0, 0.0, 32.12]], "elements": ["O", "O", "O", "O", "O", "O", "Y", "Y", "Y", "Y", "Y", "Y", "V", "V", "V", "O", "O", "O", "V", "V", "V", "O", "O", "O", "O", "O", "O", "O", "O", "O", "O", "O", "O", "O", "O", "O", "O", "O", "O", "O", "O", "O", "Y", "Y", "Y", "Y", "Y", "Y", "V", "V", "V", "V", "V", "V", "O", "O", "O", "O", "O", "O", "O", "O", "O", "O", "O", "O", "O", "O", "O", "O", "O", "O", "O", "O", "O", "O", "O", "O", "Y", "Y", "Y", "Y", "Y", "Y", "V", "V", "V", "V", "V", "V", "O", "O", "O", "O", "O", "O", "O", "O", "O", "O", "O", "O", "O", "O", "O", "O", "O", "O", "Pb", "Pb", "Pb", "Pb", "Pb", "Pb", "Pb", "Pb", "Pb", "Pb", "Pb", "Pb", "Pb", "Pb", "Pb", "Pb", "Pb", "Pb", "Pb", "Pb", "Pb", "Pb", "Pb", "Pb", "Pb", "Pb", "Pb", "Pb", "Pb", "Pb", "Pb", "Pb", "Pb", "Pb", "Pb", "Pb", "Pb", "Pb", "Pb", "Pb", "Pb", "Pb", "Pb", "Pb", "Pb", "Pb", "Pb", "Pb", "Pb", "Pb", "Pb", "Pb"], "positions_angstrom": [[-1.967, 7.109, 5.5], [-8.239, 7.109, 5.5], [4.305, 7.109, 5.5], [-2.737, 10.658, 5.5], [-9.009, 10.658, 5.5], [-2.737, 3.553, 5.5], [-4.665, 10.657, 6.821], [1.607, 3.552, 6.821], [-4.665, 3.552, 6.821], [-6.311, 7.105, 6.82], [6.233, 7.105, 6.82], [-0.039, 7.105, 6.82], [-3.121, 7.105, 6.69], [-9.393, 7.105, 6.69], [3.151, 7.105, 6.69], [-4.264, 12.909, 6.63], [2.008, 5.805, 6.63], [-4.264, 5.805, 6.63], [-1.582, 10.659, 6.689], [-7.854, 10.659, 6.689], [-1.582, 3.554, 6.689], [-4.265, 8.405, 6.636], [-10.537, 8.405, 6.636], [2.007, 8.405, 6.636], [-0.437, 9.358, 6.631], [-6.709, 9.358, 6.631], [-0.437, 2.254, 6.631], [-6.71, 4.854, 6.63], [-6.71, 11.959, 6.63], [-0.438, 4.854, 6.63], [-2.064, 7.101, 8.069], [-8.335, 7.101, 8.069], [4.208, 7.101, 8.069], [-2.638, 10.658, 8.068], [-8.91, 10.658, 8.068], [-2.638, 3.553, 8.068], [-5.8, 7.104, 9.008], [-12.072, 7.104, 9.008], [0.472, 7.104, 9.008], [-5.176, 10.657, 9.008], [1.096, 3.552, 9.008], [-5.176, 3.552, 9.008], [-1.568, 7.105, 10.316], [-7.84, 7.105, 10.316], [4.704, 7.105, 10.316], [-3.136, 10.657, 10.316], [3.136, 3.552, 10.316], [-3.136, 3.552, 10.316], [-6.272, 10.657, 10.316], [0.0, 3.552, 10.316], [-6.272, 3.552, 10.316], [-4.704, 7.105, 10.316], [-10.976, 7.105, 10.316], [1.568, 7.105, 10.316], [-7.362, 4.863, 10.316], [-7.362, 11.968, 10.316], [-1.09, 4.863, 10.316], [-9.886, 5.794, 10.316], [2.658, 5.794, 10.316], [-3.614, 5.794, 10.316], [-1.09, 9.346, 10.316], [-7.362, 9.346, 10.316], [-1.09, 2.241, 10.316], [-3.614, 8.416, 10.316], [-9.886, 8.416, 10.316], [2.658, 8.416, 10.316], [-5.168, 10.657, 11.647], [1.104, 3.552, 11.647], [-5.166, 3.552, 11.646], [-5.806, 7.106, 11.647], [-12.081, 7.108, 11.645], [0.465, 7.106, 11.647], [-2.628, 10.663, 12.615], [-8.9, 10.654, 12.61], [-2.624, 3.55, 12.612], [-2.074, 7.117, 12.61], [-8.343, 7.108, 12.616], [4.194, 7.11, 12.616], [-4.676, 10.667, 13.799], [1.59, 3.556, 13.798], [-4.685, 3.557, 13.795], [-6.295, 7.106, 13.803], [6.254, 7.111, 13.797], [-0.017, 7.115, 13.801], [-3.125, 7.111, 13.966], [-9.394, 7.112, 13.973], [3.152, 7.108, 13.978], [-1.579, 10.664, 13.975], [-7.846, 10.663, 13.964], [-1.579, 3.561, 13.972], [-4.254, 8.417, 14.019], [-10.53, 8.418, 14.018], [2.02, 8.414, 14.024], [-0.442, 9.359, 14.026], [-6.716, 9.358, 14.027], [-0.448, 2.257, 14.034], [-4.259, 12.915, 14.027], [2.017, 5.807, 14.026], [-4.255, 5.809, 14.004], [-6.714, 4.862, 14.029], [-6.717, 11.966, 14.002], [-0.447, 4.865, 14.009], [-1.964, 7.106, 15.199], [-8.249, 7.1, 15.209], [4.316, 7.103, 15.204], [-2.729, 10.678, 15.206], [-9.003, 10.672, 15.198], [-2.744, 3.575, 15.198], [-6.196, 18.05, 17.884], [-1.428, 21.851, 17.802], [-2.828, 18.581, 17.741], [-8.153, 20.781, 17.772], [-9.536, 17.512, 17.787], [-4.785, 21.319, 17.889], [-11.519, 20.218, 17.813], [-6.663, 24.061, 17.85], [-13.459, 22.949, 17.796], [-14.902, 19.682, 17.667], [-10.045, 23.528, 17.773], [-16.851, 22.419, 17.842], [-12.009, 26.236, 17.822], [-4.727, 19.34, 20.646], [-6.158, 16.054, 20.657], [-1.34, 19.879, 20.68], [-6.66, 22.069, 20.677], [-8.101, 18.777, 20.704], [-3.277, 22.608, 20.698], [-10.048, 21.502, 20.621], [-11.484, 18.239, 20.646], [-11.961, 24.234, 20.595], [-13.422, 20.962, 20.592], [-8.588, 24.797, 20.591], [-15.328, 23.714, 20.644], [-16.79, 20.412, 20.592], [-3.388, 20.599, 23.76], [-4.836, 17.32, 23.76], [-6.283, 14.04, 23.76], [-5.318, 23.331, 23.76], [-6.765, 20.052, 23.76], [-8.213, 16.773, 23.76], [-8.695, 22.785, 23.76], [-10.142, 19.506, 23.76], [-10.625, 25.517, 23.76], [-12.072, 22.238, 23.76], [-13.52, 18.959, 23.76], [-14.002, 24.971, 23.76], [-15.449, 21.692, 23.76], [-6.604, 18.048, 26.62], [-1.78, 21.874, 26.62], [-3.227, 18.595, 26.62], [-8.534, 20.781, 26.62], [-9.982, 17.502, 26.62], [-5.157, 21.327, 26.62], [-11.911, 20.234, 26.62], [-7.087, 24.06, 26.62], [-13.841, 22.967, 26.62], [-15.288, 19.688, 26.62], [-10.464, 23.513, 26.62], [-17.218, 22.42, 26.62], [-12.394, 26.246, 26.62]]}, "structure_relaxed_by_DFT": {"cell_angstrom": [[6.272, 7.105, 0.0], [-12.544, 7.105, 0.0], [0.0, 0.0, 32.12]], "elements": ["O", "O", "O", "O", "O", "O", "Y", "Y", "Y", "Y", "Y", "Y", "V", "V", "V", "O", "O", "O", "V", "V", "V", "O", "O", "O", "O", "O", "O", "O", "O", "O", "O", "O", "O", "O", "O", "O", "O", "O", "O", "O", "O", "O", "Y", "Y", "Y", "Y", "Y", "Y", "V", "V", "V", "V", "V", "V", "O", "O", "O", "O", "O", "O", "O", "O", "O", "O", "O", "O", "O", "O", "O", "O", "O", "O", "O", "O", "O", "O", "O", "O", "Y", "Y", "Y", "Y", "Y", "Y", "V", "V", "V", "V", "V", "V", "O", "O", "O", "O", "O", "O", "O", "O", "O", "O", "O", "O", "O", "O", "O", "O", "O", "O", "Pb", "Pb", "Pb", "Pb", "Pb", "Pb", "Pb", "Pb", "Pb", "Pb", "Pb", "Pb", "Pb", "Pb", "Pb", "Pb", "Pb", "Pb", "Pb", "Pb", "Pb", "Pb", "Pb", "Pb", "Pb", "Pb", "Pb", "Pb", "Pb", "Pb", "Pb", "Pb", "Pb", "Pb", "Pb", "Pb", "Pb", "Pb", "Pb", "Pb", "Pb", "Pb", "Pb", "Pb", "Pb", "Pb", "Pb", "Pb", "Pb", "Pb", "Pb", "Pb"], "positions_angstrom": [[-1.967, 7.109, 5.5], [-8.239, 7.109, 5.5], [4.305, 7.109, 5.5], [-2.737, 10.658, 5.5], [-9.009, 10.658, 5.5], [-2.737, 3.553, 5.5], [-4.665, 10.657, 6.821], [1.607, 3.552, 6.821], [-4.665, 3.552, 6.821], [-6.311, 7.105, 6.82], [6.233, 7.105, 6.82], [-0.039, 7.105, 6.82], [-3.121, 7.105, 6.69], [-9.393, 7.105, 6.69], [3.151, 7.105, 6.69], [-4.264, 12.909, 6.63], [2.008, 5.805, 6.63], [-4.264, 5.805, 6.63], [-1.582, 10.659, 6.689], [-7.854, 10.659, 6.689], [-1.582, 3.554, 6.689], [-4.265, 8.405, 6.636], [-10.537, 8.405, 6.636], [2.007, 8.405, 6.636], [-0.437, 9.358, 6.631], [-6.709, 9.358, 6.631], [-0.437, 2.254, 6.631], [-6.71, 4.854, 6.63], [-6.71, 11.959, 6.63], [-0.438, 4.854, 6.63], [-2.064, 7.101, 8.069], [-8.335, 7.101, 8.069], [4.208, 7.101, 8.069], [-2.638, 10.658, 8.068], [-8.91, 10.658, 8.068], [-2.638, 3.553, 8.068], [-5.8, 7.104, 9.008], [-12.072, 7.104, 9.008], [0.472, 7.104, 9.008], [-5.176, 10.657, 9.008], [1.096, 3.552, 9.008], [-5.176, 3.552, 9.008], [-1.568, 7.105, 10.316], [-7.84, 7.105, 10.316], [4.704, 7.105, 10.316], [-3.136, 10.657, 10.316], [3.136, 3.552, 10.316], [-3.136, 3.552, 10.316], [-6.272, 10.657, 10.316], [0.0, 3.552, 10.316], [-6.272, 3.552, 10.316], [-4.704, 7.105, 10.316], [-10.976, 7.105, 10.316], [1.568, 7.105, 10.316], [-7.362, 4.863, 10.316], [-7.362, 11.968, 10.316], [-1.09, 4.863, 10.316], [-9.886, 5.794, 10.316], [2.658, 5.794, 10.316], [-3.614, 5.794, 10.316], [-1.09, 9.346, 10.316], [-7.362, 9.346, 10.316], [-1.09, 2.241, 10.316], [-3.614, 8.416, 10.316], [-9.886, 8.416, 10.316], [2.658, 8.416, 10.316], [-5.175, 10.656, 11.636], [1.099, 3.552, 11.636], [-5.17, 3.55, 11.632], [-5.8, 7.106, 11.637], [-12.076, 7.106, 11.634], [0.47, 7.105, 11.636], [-2.643, 10.651, 12.56], [-8.91, 10.65, 12.56], [-2.635, 3.548, 12.558], [-2.065, 7.111, 12.56], [-8.332, 7.109, 12.561], [4.205, 7.104, 12.56], [-4.683, 10.66, 13.819], [1.583, 3.551, 13.819], [-4.692, 3.55, 13.808], [-6.291, 7.1, 13.821], [6.261, 7.105, 13.812], [-0.012, 7.105, 13.819], [-3.122, 7.104, 13.916], [-9.39, 7.104, 13.92], [3.154, 7.103, 13.922], [-1.584, 10.655, 13.918], [-7.853, 10.657, 13.916], [-1.584, 3.552, 13.92], [-4.25, 8.411, 13.986], [-10.522, 8.413, 13.982], [2.024, 8.41, 13.976], [-0.45, 9.346, 13.98], [-6.723, 9.349, 13.986], [-0.453, 2.245, 13.978], [-4.255, 12.905, 13.968], [2.02, 5.798, 13.975], [-4.251, 5.798, 13.962], [-6.718, 4.855, 13.964], [-6.722, 11.963, 13.963], [-0.451, 4.858, 13.969], [-1.971, 7.09, 15.149], [-8.25, 7.085, 15.151], [4.31, 7.1, 15.147], [-2.721, 10.672, 15.149], [-9.0, 10.67, 15.149], [-2.742, 3.558, 15.143], [-6.207, 18.04, 17.738], [-1.45, 21.841, 17.726], [-2.844, 18.602, 17.705], [-8.194, 20.734, 17.717], [-9.579, 17.493, 17.739], [-4.837, 21.306, 17.757], [-11.57, 20.203, 17.714], [-6.717, 24.045, 17.746], [-13.498, 22.957, 17.724], [-14.937, 19.671, 17.677], [-10.099, 23.477, 17.712], [-16.888, 22.406, 17.734], [-12.024, 26.227, 17.7], [-4.822, 19.345, 20.506], [-6.198, 16.072, 20.511], [-1.426, 19.886, 20.627], [-6.718, 22.086, 20.548], [-8.192, 18.764, 20.653], [-3.343, 22.614, 20.621], [-10.12, 21.505, 20.556], [-11.568, 18.259, 20.528], [-12.025, 24.247, 20.479], [-13.504, 20.978, 20.511], [-8.667, 24.795, 20.534], [-15.396, 23.728, 20.581], [-16.882, 20.402, 20.492], [-3.339, 20.605, 23.531], [-4.786, 17.326, 23.531], [-6.234, 14.047, 23.531], [-5.269, 23.338, 23.531], [-6.716, 20.059, 23.531], [-8.163, 16.78, 23.531], [-8.646, 22.792, 23.531], [-10.093, 19.512, 23.531], [-10.576, 25.524, 23.531], [-12.023, 22.245, 23.531], [-13.47, 18.966, 23.531], [-13.953, 24.978, 23.531], [-15.4, 21.698, 23.531], [-6.555, 18.055, 26.391], [-1.731, 21.881, 26.391], [-3.178, 18.602, 26.391], [-8.485, 20.788, 26.391], [-9.932, 17.509, 26.391], [-5.108, 21.334, 26.391], [-11.862, 20.241, 26.391], [-7.038, 24.067, 26.391], [-13.792, 22.974, 26.391], [-15.239, 19.695, 26.391], [-10.415, 23.52, 26.391], [-17.169, 22.427, 26.391], [-12.345, 26.253, 26.391]]}, "run_times": ["search of a film's placings with PET-MAD (160 atoms): 118 s on 16 vCPUs (AMD EPYC).", "r²SCAN+rVV10 relaxation of a slab, 5 runs (52 to 160 atoms): 87 to 400 s each on 16 vCPUs (AMD EPYC, Intel Xeon).", "r²SCAN+rVV10 levels of a slab (160 atoms): 141 s on 16 vCPUs (AMD EPYC)."]}